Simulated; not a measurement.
{"formula": "C6H16Cl2N2", "space_group": "P2_1/c", "property": "relaxed structure and formation energy", "method": {"name": "r²SCAN+rVV10", "program": "dft", "known_error": "On molecular and organic crystals with hydrogen in our tests, none with a Hubbard U, it put 14 formation energies 0.1 eV per atom below their measured enthalpies, and made volumes 5% too small, on average. Its competing phases and elements may have used any of our builds. Put on one zero, their energies agreed within 0.13 meV per atom in nine of ten, but about one magnetic run in fifty ended in another state."}, "notes": ["The hull is built from a list of measured and predicted phases of these elements, in the same method. Most of those were relaxed by a learned potential and then loosely by DFT, which in a few left the potential's cell as it was.", "The formation energy leaves out zero-point energy, which matters with so much hydrogen, and in our tests those of compounds rich in N–H bonds lay 0.06 to 0.19 eV per atom below their measured enthalpies.", "The cohesive energy is relative to free atoms, and not to free molecules.", "An organic compound can lie far above the hull and still keep, since its bonds change only over high barriers.", "The groups are judged by their atoms' distances, and leave out bonds to metals.", "A label such as C1 counts that element's sites, in the structure's order.", "The formation energy is relative to graphite, H₂ molecules, N₂ molecules and Cl₂ molecules.", "In a crystal of molecules, the gap in r²SCAN+rVV10 was typically 35 to 45% narrower than by G₀W₀ in our tests."], "structure": {"cell": {"a": 5.194, "b": 14.756, "c": 7.364, "beta": 123.01}, "sites": [["C", "4e", 0.1667, 0.0847, 0.0888], ["C", "4e", 0.1821, 0.5824, 0.5362], ["C", "4e", 0.3059, 0.5052, 0.7004], ["H", "4e", 0.2021, 0.2213, 0.1816], ["H", "4e", 0.2069, 0.1493, 0.3573], ["H", "4e", 0.2372, 0.1019, -0.0226], ["H", "4e", 0.2507, 0.5728, 0.4205], ["H", "4e", 0.2448, 0.5179, 0.8192], ["H", "4e", 0.2782, 0.6468, 0.6191], ["H", "4e", 0.5227, 0.1596, 0.3473], ["H", "4e", 0.4436, 0.0031, 0.7121], ["N", "4e", 0.284, 0.1583, 0.2543], ["Cl", "4e", 0.0095, 0.1517, 0.5438]], "relaxed_in": "r²SCAN+rVV10", "before_relaxation": {"source": "a measured one from the Crystallography Open Database", "space_group": "P2_1/c", "cell": {"a": 5.258, "b": 14.885, "c": 7.523, "beta": 123.67}, "sites": [["C", "4e", 0.1651, 0.0842, 0.0904], ["C", "4e", 0.1829, 0.5811, 0.5393], ["C", "4e", 0.3021, 0.5048, 0.6998], ["H", "4e", 0.221, 0.206, 0.194], ["H", "4e", 0.222, 0.1479, 0.335], ["H", "4e", 0.227, 0.0994, 0], ["H", "4e", 0.24, 0.5718, 0.433], ["H", "4e", 0.247, 0.5159, 0.801], ["H", "4e", 0.263, 0.6374, 0.615], ["H", "4e", 0.461, 0.1571, 0.324], ["H", "4e", 0.48, 0.0026, 0.717], ["N", "4e", 0.2776, 0.1571, 0.2519], ["Cl", "4e", 0.0052, 0.1542, 0.5371]]}}, "values": {"formation_energy_eV_per_atom": -0.363, "energy_above_hull_meV_per_atom": 62, "cohesive_energy_eV_per_atom": 4.05, "band_gap_eV": 6.01, "gap_is_direct": false, "least_direct_gap_eV": 6.21, "density_g_per_cm3": 1.31, "volume_Å3_per_atom": 9.1, "magnetic_order": "none", "covalent_groups_of_non_metals_per_formula_unit": {"C6H16N2": 1}, "dimensions_of_bonding": 0, "is_polar": false, "nearest_neighbours_Å": {"H–N": 1.04, "C–H": 1.09, "H–Cl": 2.11}, "neighbours": {"C1": "1 H at 1.10 Å, 1 N at 1.49 Å and 2 C at 1.52 Å", "C2 and C3": "2 H at 1.09 to 1.10 Å (108° apart) and 2 C at 1.52 Å (C–C–C 110 to 111°)", "H1, H2 and H7": "1 N at 1.04 Å, facing 1 Cl at 2.11 to 2.12 Å (N–H···Cl 170 to 176°)", "H3, H4, H5, H6 and H8": "1 C at 1.09 to 1.10 Å", "N": "3 H at 1.04 Å and 1 C at 1.49 Å", "Cl": "3 H (1 at 2.11 and 2 at 2.12 Å)"}, "lowest_mixture_of_other_formulas": [{"formula": "NH4Cl", "space_group": "P-43m", "share_of_atoms": 0.462, "formation_energy_eV_per_atom": -0.706, "structure_is_from": "the Materials Project"}, {"formula": "CH4", "space_group": "I-43m", "share_of_atoms": 0.385, "formation_energy_eV_per_atom": -0.258, "structure_is_from": "the Materials Project"}, {"formula": "C", "share_of_atoms": 0.154}], "energy_above_that_mixture_meV_per_atom": 62}, "measured": ["Measured at an unlisted temperature: a = 5.258 Å, b = 14.885 Å, c = 7.523 Å and β = 123.67° (Baisch et al., CrystEngComm, 2008; COD 7202449). The relaxed volume is 3.4% smaller. In the measured cell, the relaxed fractional coordinates put every atom but H within 0.06 Å of its measured place, and every H within 0.28 Å. A measured place of H is often rough, above all where it was found with X-rays, which hardly see H and put it too near the atom that it is bonded to.", "Measured: volume 9.43 Å³/atom (293 K, diffraction)."], "notes_on_the_results": {"notes": ["DFT reaches this structure both by itself and after a learned potential has taken the relaxation's first steps. No distortion of lower symmetry was looked for, except any that an order of spins or orbitals brings, so the crystal may be unstable against one.", "The strongest bonds, judged by their lengths, form separate C₆H₁₆N₂ groups and single Cl atoms, and the shortest contact between those is H–Cl at 2.11 Å. Between atoms other than H it is N–Cl at 3.14 Å.", "Another structure of this formula, in space group P2_12_12_1, made of separate Cl and C₆H₁₆N₂ groups whose atoms are bonded differently, lies 11 meV per atom above the crystal.", "The relaxed crystal is itself among the listed phases, and the Materials Project or the COD lists a sample in its space group.", "No moments survive from a start with parallel spins.", "The band gap is indirect, from a point near k = (0.5, 0, −0.4) to a point near k = (0.03, 0, 0.04). The least direct gap lies at a point near k = (0, 0.17, 0). Here k is in the reciprocal axes of the conventional cell."]}, "run_times": {"relaxation_and_ground_state": ["The learned potential PET-MAD, first guess at the structure, which DFT may not use (52 atoms): 17 s on 4 vCPUs (Intel Xeon).", "r²SCAN+rVV10 single point, 2 runs (52 atoms, 20 k-points, spin-polarised): 10 to 11 s each on 16 vCPUs (AMD EPYC).", "r²SCAN+rVV10 relaxation, 4 runs (52 atoms): from 9 s (16 k-points, 5 steps) to 18 s (20 k-points, 10 steps) on 16 vCPUs (AMD EPYC), summing to 53 s.", "r²SCAN+rVV10 single point with band energies, 3 runs (52 atoms, 20 k-points): from 8 s (bands at 11 k-points) to 16 s (bands at 61 k-points) on 16 vCPUs (AMD EPYC), summing to 33 s.", "Together these used 30 vCPU-minutes."]}}